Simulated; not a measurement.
{"formula": "TaNiIrZn", "space_group": "I-4m2", "property": "orbital make-up of the electronic states", "method": {"name": "r²SCAN, with Löwdin's projections of the states", "program": "our DFT code", "known_error": "In our tests on 61 crystals, our DFT code and VASP agreed within 0.05 eV on a centre and 1 point on a share nine times in ten, but another choice of orbitals often changes a share by 10 to 60% of itself, and typically moves a centre by 0.1 eV, or by 0.3 for an early metal's d and 0.7 for a metal's p."}, "notes": ["Our DFT code projects the states on free atoms' orbitals, made orthogonal by Löwdin's method, and our own script averages over energy, so counts and shares are approximate.", "A shell's centre is the mean energy of the middle 80% of its filled states, over all its element's atoms, and its marks are the means around their 10% and 90% points. Its count includes its share of the bonds, so a formally empty shell has one too.", "In our tests against measurement (in arXiv:1505.05245 and arXiv:2007.11150), r²SCAN put the d states of Zn and Cd 1.6 to 3.2 eV too high.", "Energies are from the Fermi level, and states are counted down to −12 eV, or −17 for Ta 5d and Zn 3d. A shell may have gaps between its marks, so its centre is a mean and needn't be a level. Weight in a distant band can pull a mark far out, and the centre too.", "Densities of states are of both spins, and are converged to about 5%, except beside narrow peaks and in dips. Those at the Fermi level are averaged over about 0.1 eV, so beside a steep edge they take in its tail.", "The rest of the states lies in shells that aren't named, such as most elements' outer s, or in no orbital, as between the atoms. Most metals' empty p shells aren't projected on, so their neighbours' counts and shares take in part of that weight.", "These states are calculated without spin–orbit coupling, which would split Ir 5d and Ta 5d."], "values": {"filled_shells": {"Ta 5d": {"electrons_per_atom": 4.2, "centre_eV": -3.55, "lower_mark_eV": -6.7, "upper_mark_eV": -1.0}, "Ni 3d": {"electrons_per_atom": 8.8, "centre_eV": -2.47, "lower_mark_eV": -4.2, "upper_mark_eV": -1.5}, "Ir 5d": {"electrons_per_atom": 8.1, "centre_eV": -3.77, "lower_mark_eV": -6.0, "upper_mark_eV": -1.7}, "Zn 3d": {"electrons_per_atom": 9.9, "centre_eV": -7.88, "lower_mark_eV": -8.1, "upper_mark_eV": -7.0}}, "states_at_the_fermi_level_per_eV_per_atom": 0.15, "mean_states_per_eV_per_atom_in_ranges_from_the_fermi_level": {"−1.5 to 0 eV": 0.4, "−0.3 to 0 eV": 0.17, "0 to 0.3 eV": 0.75, "0 to 1.5 eV": 0.56}, "shares_at_the_fermi_level_percent": {"Ni 3d": 34, "Ta 5d": 34, "Ir 5d": 13, "Zn 3d": 1, "the rest": 18}, "states_at_the_fermi_level_per_eV_per_atom_of_its_element": {"Ta 5d": 0.2, "Ni 3d": 0.21, "Ir 5d": 0.08, "Zn 3d": 0.005}}, "structure": {"cell": {"a": 3.902, "c": 7.286}, "sites": [["Ta", "2a", 0, 0, 0], ["Ni", "2c", 0, 0.5, 0.25], ["Ir", "2d", 0, 0.5, 0.75], ["Zn", "2b", 0, 0, 0.5]], "relaxed_in": "r²SCAN", "starting_structure": "a calculated one from the Alexandria database"}, "ground_state": {"method": "r²SCAN", "program": "our DFT code", "energy_above_hull_meV_per_atom": 14, "magnetic_order": "none"}, "notes_on_the_results": {"notes": ["Within 1.5 eV of the Fermi level the density of states, per eV and atom and averaged over about 0.1 eV, is highest (1.31) at +0.30 eV. It stays above half of that from +0.12 to +0.47 eV. Within 1.5 eV of the Fermi level it is lowest (0.12) at −0.05 eV."]}, "run_times": {"this_property": ["Our DFT code, r²SCAN single point with density of states (4 atoms, 10×10×10 k-mesh, 19×19×19 k-mesh for the density of states): 56 s on 4 vCPUs (AMD EPYC)."]}}